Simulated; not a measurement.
{"formula": "Zn3PAt3", "space_group": "Pm", "property": "electric field gradients and quadrupole couplings", "method": {"name": "r²SCAN+rVV10", "program": "dft", "known_error": "In our tests on 74 crystals, 83 quadrupole couplings of various elements lay typically 10% from the measured ones, and within 25% four times in five, though small ones can be far off."}, "notes": ["The gradients are for atoms at rest. Vzz is the tensor's principal value of largest size. A coupling is the size of eQVzz/h, for the isotope's tabulated quadrupole moment Q (Stone, IAEA, INDC(NDS)-0833, 2021). A site's number counts its element's sites in the structure's order.", "Spin–orbit coupling is left out, which can move the gradients at and beside At. In our tests it moved some heavy elements' by next to nothing, and Bi's in Bi₂Se₃ by over half.", "We haven't compared a gradient at At1, At2 and At3 with measurement, so the known error doesn't cover it.", "The remaining notes are on the crystal's structure and ground state.", "Nearly all the compounds of At from which the hull is built are copies of like elements' compounds, so a missing competing phase is likelier than usual.", "Spin–orbit coupling, left out unless a result names it, is strong in At. In our r²SCAN tests it raised four astatides' formation energies by 0.2 eV per At atom, lowered KAtF₄'s by as much, and narrowed the astatides' gaps by up to 0.9 eV.", "The gap in r²SCAN+rVV10 is typically 20 to 30% too narrow, by our tests.", "With spin–orbit coupling a gap in r²SCAN+rVV10 is usually too narrow, so it needn't be nearer the real one than the gap without."], "caution": "Some of these results are doubtful; see the notes after them.", "values": {"sites": {"Zn1": {"Vzz_1e21_V_per_m2": -7.64, "asymmetry": 0.37, "Vzz_axis": "towards a neighbouring P", "isotope": "67Zn", "quadrupole_coupling_size_MHz": 22.5, "highest_NQR_line_MHz": 6.59}, "Zn2": {"Vzz_1e21_V_per_m2": -7.73, "asymmetry": 0.37, "Vzz_axis": "towards a neighbouring P", "isotope": "67Zn", "quadrupole_coupling_size_MHz": 22.8, "highest_NQR_line_MHz": 6.67}, "Zn3": {"Vzz_1e21_V_per_m2": -12.1, "asymmetry": 0.38, "Vzz_axis": "along b", "isotope": "67Zn", "quadrupole_coupling_size_MHz": 35.7, "highest_NQR_line_MHz": 10.4}, "P": {"Vzz_1e21_V_per_m2": -0.51, "asymmetry": 0.91}, "At1": {"Vzz_1e21_V_per_m2": -92.0, "asymmetry": 0.56}, "At2": {"Vzz_1e21_V_per_m2": -59.7, "asymmetry": 0.32}, "At3": {"Vzz_1e21_V_per_m2": -47.0, "asymmetry": 0.4}}}, "structure": {"cell": {"a": 7.001, "b": 4.17, "c": 7.437, "beta": 90.14}, "sites": [["Zn", "1a", 0, 0, 0], ["Zn", "1a", 0.4478, 0, 0.7413], ["Zn", "1b", 0.0283, 0.5, 0.6092], ["P", "1a", 0.1205, 0, 0.7136], ["At", "1a", 0.62, 0, 0.0656], ["At", "1b", 0.1342, 0.5, 0.221], ["At", "1b", 0.6224, 0.5, 0.547]], "relaxed_in": "r²SCAN+rVV10", "starting_structure": "a guess, made by putting other elements into another crystal's structure, with its cell estimated from like compounds, by learned potentials and a fit to DFT's volumes"}, "ground_state": {"method": "r²SCAN+rVV10", "program": "dft", "energy_above_hull_meV_per_atom": 4, "magnetic_order": "none"}, "notes_on_the_results": {"notes": ["Where the asymmetry is near 1, Vzz's sign and axis say little."]}, "run_times": {"this_property": ["r²SCAN+rVV10 single point with electric field gradients (7 atoms, 192 k-points): 43 s on 4 vCPUs (Intel Xeon)."]}}